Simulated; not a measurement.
{"formula": "MgAl2O4", "space_group": "Fd-3m", "property": "relaxed structure and ground state", "method": {"name": "r²SCAN", "program": "dft", "in_general": "The crystal is relaxed with density functional theory in a plane-wave PAW code, using r²SCAN, a meta-GGA functional, with spin. DFT starts from a learned potential's guess (PET-MAD or PET-OMat) where that lies near the starting structure, and from the starting structure too where the guess goes far. A few collinear magnetic orders are tried wherever a moment survives, and the relaxation keeps the starting symmetry unless such an order lowers it. All this is at 0 K, for perfectly ordered crystals, without zero-point energy, spin–orbit coupling, a Hubbard U or long-range dispersion forces."}, "values": {"volume_Å3_per_atom": 9.43, "density_g_per_cm3": 3.58, "formation_energy_eV_per_atom": -3.254, "cohesive_energy_eV_per_atom": 6.15, "band_gap_eV": 6.2, "least_direct_gap_eV": 6.21, "magnetic_order": "none"}, "structure": {"origin_choice": 2, "cell": {"a": 8.084}, "sites": [["Mg", "8a", 0.125, 0.125, 0.125], ["Al", "16d", 0.5, 0.5, 0.5], ["O", "32e", 0.2636, 0.2636, 0.2636]], "relaxed_in": "r²SCAN", "starting_structure": "a measured one from the Crystallography Open Database", "before_relaxation": {"space_group": "Fd-3m", "origin_choice": 2, "cell": {"a": 8.09}, "sites": [["Mg", "8a", 0.125, 0.125, 0.125], ["Al", "16d", 0.5, 0.5, 0.5], ["O", "32e", 0.2633, 0.2633, 0.2633]]}}, "measured": ["Measured at an unlisted temperature: a = 8.090 Å (Finger et al., Physics and Chemistry of Minerals, 1986; COD 9005807). The relaxed volume is 0.2% smaller. In the measured cell, the relaxed fractional coordinates put every atom within 0.01 Å of its measured place."], "notes_on_the_results": {"notes": ["Relaxed MgAl₂O₄: space group Fd-3m, 14 atoms in the primitive cell, 9.43 Å³ per atom, 3.58 g/cm³", "Neighbours: Mg has 4 O at 1.94 Å [MgO₄ tetrahedron]. Al has 6 O at 1.92 Å [AlO₆ octahedron, angles 83 to 97°]. O has 3 Al at 1.92 Å and 1 Mg at 1.94 Å. The shortest Al–Al distance is 2.86 Å, Mg–Al 3.35 Å and Mg–Mg 3.50 Å.", "Formation energy: −3.254 eV per atom, from hcp Mg (space group P6_3/mmc), fcc Al (space group Fm-3m) and O₂ molecules.", "Cohesive energy: 6.15 eV per atom, from free atoms. The elements' own are Mg 1.71, Al 3.59, O 2.84.", "Magnetism: no moments survive from a start with parallel spins.", "Band gap (r²SCAN): 6.20 eV, indirect, from a point near k = (0.24, 0.24, 0.05) to Γ. At their nearest, the two edges' k-points lie 0.26 Å⁻¹ apart. The least direct gap is 6.21 eV, at Γ. Here k is in the reciprocal axes of the conventional cell."]}, "run_times": {"this_calculation": ["r²SCAN single point, 2 runs (14 atoms): 3 s (7×7×7 k-mesh) and 8 s (4×4×4 k-mesh, spin-polarised) on 4 vCPUs (Intel Xeon).", "r²SCAN relaxation (14 atoms, 4×4×4 k-mesh, 4 steps): 6 s on 4 vCPUs (Intel Xeon).", "r²SCAN single point with band energies, 2 runs (14 atoms, 4×4×4 k-mesh): 2 s (bands at 9 k-points) and 3 s (bands at 33 k-points) on 4 vCPUs (Intel Xeon).", "Together these used 88 vCPU-seconds."]}}